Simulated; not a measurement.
{"formula": "Cu2Ta4O11", "space_group": "C2/c", "property": "elastic stiffness", "method": {"name": "r²SCAN, from the stresses under strains of about 1% with the atoms relaxed, at 0 K", "program": "dft", "known_error": "In our tests of r²SCAN on semiconductors and insulators without moments, the bulk modulus was typically 6% from the measured one (167 crystals), and the shear modulus 4%, mostly too high (57)."}, "notes": ["The constants are the independent ones, in Voigt's notation, with x along a and y in the plane of a and b.", "The first three moduli are a polycrystal's, as Hill's means of Reuss's and Voigt's bounds, and they give the sound speeds and the Debye temperature. The hydrostatic bulk modulus is a single crystal's, in the limit of zero pressure. The minimum conductivity is Cahill's estimate of what vibrations alone would carry in the same solid fully disordered, at high temperature, and isn't the crystal's.", "An elastically stable crystal can still have unstable vibrations.", "The values leave out spin–orbit coupling.", "The remaining notes are on the crystal's structure and ground state.", "r²SCAN binds monovalent Cu in oxides too weakly against divalent Cu and the metal, by about 0.1 eV for each Cu atom in our test against measurement. So it makes Cu₂O unstable against CuO and Cu, though the real one is stable.", "r²SCAN puts Cu's and Ag's filled d levels too high, so such a compound's gap is typically 0.8 to 1.5 eV too narrow, and can close."], "caution": "Some of these results are doubtful; see the notes after them.", "structure": {"cell": {"a": 10.814, "b": 6.196, "c": 12.961, "beta": 106.21}, "sites": [["Cu", "4a", 0, 0, 0], ["Cu", "4b", 0, 0.5, 0], ["Ta", "4c", 0.25, 0.25, 0], ["Ta", "4e", 0, 0.6013, 0.25], ["Ta", "8f", 0.1814, 0.0568, 0.2515], ["O", "4e", 0, -0.0155, 0.25], ["O", "8f", 0.0813, 0.3669, 0.9078], ["O", "8f", 0.1228, 0.3603, 0.2502], ["O", "8f", 0.1571, 0.2638, 0.7225], ["O", "8f", 0.159, 0.0835, 0.09], ["O", "8f", 0.2351, 0.008, 0.9014]], "relaxed_in": "r²SCAN", "starting_structure": "a calculated one from the Materials Project"}, "values": {"bulk_modulus_GPa": 195, "shear_modulus_GPa": 44.4, "young_modulus_GPa": 124, "poisson_ratio": 0.39, "elastically_stable": true, "elastic_constants_GPa": {"C11": 254, "C12": 221, "C13": 142, "C22": 238, "C23": 104, "C33": 363, "C44": 89.4, "C55": 82.9, "C66": 17.1, "C15": 13.1, "C25": -8.2, "C35": 3.8, "C46": -12.9}, "density_g_per_cm3": 8.18, "hydrostatic_bulk_modulus_GPa": 192, "bulk_modulus_bounds_GPa": [192, 199], "shear_modulus_bounds_GPa": [25.0, 63.8], "universal_anisotropy_index": 7.8, "bulk_over_shear_modulus": 4.4, "young_moduli_along_x_y_z_GPa": [37.2, 39.3, 273], "linear_compressibilities_along_x_y_z_per_TPa": [-0.39, 3.77, 1.83], "longitudinal_sound_speed_km_per_s": 5.58, "transverse_sound_speed_km_per_s": 2.33, "mean_sound_speed_km_per_s": 2.64, "debye_temperature_K": 340, "minimum_lattice_thermal_conductivity_W_per_m_K": 1.1}, "ground_state": {"method": "r²SCAN", "program": "dft", "energy_above_hull_meV_per_atom": 34, "magnetic_order": "none"}, "notes_on_the_results": {"notes": ["The crystal is so anisotropic that its polycrystal's shear modulus, and what follows from that, is only a rough guide."]}, "run_times": {"this_property": ["r²SCAN relaxation in a fixed cell for the elastic constants, 2 runs (34 atoms, 50 k-points): 68 s (5 steps) and 2.5 min (6 steps) on 4 vCPUs (AMD EPYC 9R45).", "r²SCAN relaxation in a fixed cell for the elastic constants, 5 runs (34 atoms, 50 k-points): from 20 s (5 steps) to 52 s (7 steps) on 16 vCPUs, summing to 2.6 min.", "r²SCAN relaxation in a fixed cell for the elastic constants, 2 runs (34 atoms, 50 k-points): 3 s (2 steps) and 4 s (6 steps) on one H100 GPU.", "Together these used 55 vCPU-minutes and 8 s of an H100."]}}